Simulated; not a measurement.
{"formula": "Sr2MgPd2Al", "space_group": "Ibam", "property": "relaxed structure and formation energy", "method": {"name": "r²SCAN", "program": "dft", "known_error": "On alloys and other crystals with few anions or none in our tests, it missed measured formation enthalpies by 0.05 eV per atom and volumes by 1.5% on average. Its competing phases and elements may have used any of our builds. Put on one zero, their energies agreed within 0.13 meV per atom in nine of ten, but about one magnetic run in fifty ended in another state."}, "notes": ["A learned potential took the relaxation's first steps, and DFT finished it. No distortion of lower symmetry was looked for, except any that an order of spins or orbitals brings, so the crystal may be unstable against one.", "The hull is built from a list of measured and predicted phases of these elements, in the same method. Most of those were relaxed by a learned potential and then loosely by DFT, which in a few left the potential's cell as it was.", "In our tests the cohesive energies of 22 transition metals missed by 0.4 eV per atom on average, and a compound carries its elements' errors in proportion.", "The states at the Fermi level are averaged over about 0.1 eV.", "Our list of phases has no other structure of this formula, so none was compared."], "values": {"formation_energy_eV_per_atom": -0.588, "energy_above_hull_meV_per_atom": 21, "cohesive_energy_eV_per_atom": 3.44, "band_gap_eV": 0.0, "states_at_fermi_level_per_eV_per_atom": 0.53, "unenhanced_sommerfeld_coefficient_mJ_per_K2_per_mol_of_atoms": 1.24, "density_g_per_cm3": 4.86, "volume_Å3_per_atom": 25.04, "magnetic_order": "none", "dimensions_of_bonding": 3, "is_polar": false, "nearest_neighbours_Å": {"Pd–Al": 2.56, "Mg–Pd": 2.72, "Sr–Pd": 3.18}, "neighbours": {"Sr": "5 Pd at 3.18 to 3.68 Å, 2 Mg at 3.44 Å, 2 Al at 3.44 Å and 4 Sr (2 at 3.97 and 2 at 3.99 Å)", "Mg": "4 Pd at 2.72 Å, 2 Al at 3.09 Å, 2 Mg at 3.12 Å and 4 Sr at 3.44 Å [distorted cuboctahedron]", "Pd": "2 Al at 2.56 Å, 2 Mg at 2.72 Å and 5 Sr at 3.18 to 3.68 Å", "Al": "4 Pd at 2.56 Å, 2 Mg at 3.09 Å, 2 Al at 3.12 Å and 4 Sr at 3.44 Å [distorted cuboctahedron]"}, "lowest_mixture_of_other_formulas": [{"formula": "SrMgPd", "space_group": "Pnma", "share_of_atoms": 0.5, "formation_energy_eV_per_atom": -0.537, "structure_is_by_analogy": true}, {"formula": "Sr2Pd2Al", "space_group": "C2/c", "share_of_atoms": 0.278, "formation_energy_eV_per_atom": -0.692, "structure_is_by_analogy": true}, {"formula": "SrPdAl2", "space_group": "Cmcm", "share_of_atoms": 0.222, "formation_energy_eV_per_atom": -0.665, "structure_is_by_analogy": true}], "energy_above_that_mixture_meV_per_atom": 21}, "structure": {"cell": {"a": 6.184, "b": 15.565, "c": 6.243}, "sites": [["Sr", "8j", 0.25, 0.17, 0], ["Mg", "4a", 0, 0, 0.25], ["Pd", "8j", 0.2271, 0.4062, 0], ["Al", "4b", 0.5, 0, 0.25]], "relaxed_in": "r²SCAN", "before_relaxation": {"source": "a calculated one from the Alexandria database", "space_group": "Ibam", "cell": {"a": 6.225, "b": 15.47, "c": 6.296}, "sites": [["Sr", "8j", 0.2497, 0.1708, 0], ["Mg", "4a", 0, 0, 0.25], ["Pd", "8j", 0.2278, 0.4043, 0], ["Al", "4b", 0.5, 0, 0.25]]}}, "notes_on_the_results": {"notes": ["The formation energy is relative to fcc Sr (ferromagnetic in r²SCAN, unlike the real metal; the moments lower that metal by about 8 meV per Sr atom), hcp Mg, fcc Pd (ferromagnetic in r²SCAN, unlike the real metal; the moments lower that metal by about 10 meV per Pd atom) and fcc Al.", "The Sr₂Pd₂Al in the mixture lies 5 meV per atom below a measured form, which is in space group Fdd2 (COD 1561386).", "No lower state came from starting with parallel spins."]}, "run_times": {"relaxation_and_ground_state": ["The learned potential PET-MAD, first guess at the structure, which DFT may not use (12 atoms): 10 s on 4 vCPUs (AMD EPYC).", "r²SCAN single point, 4 runs (12 atoms): from 13 s (120 k-points, light settings) to 30 s (32 k-points, spin-polarised) on 4 vCPUs (AMD EPYC), summing to 93 s.", "r²SCAN single point (12 atoms, 288 k-points): 13 s on 16 vCPUs (AMD EPYC).", "r²SCAN relaxation, 2 runs (12 atoms): 17 s (144 k-points, 6 steps) and 17 s (288 k-points, 5 steps) on 16 vCPUs (AMD EPYC).", "r²SCAN single point with band energies (12 atoms, 147 k-points, bands at 169 k-points): 17 s on 16 vCPUs (AMD EPYC).", "Together these used 24 vCPU-minutes."]}}